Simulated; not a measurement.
{"title": "A matched pair for the selective deposition of Ru: Ru(tmm)(CO)₃, with no inhibitor, on H-terminated Ge and on SiO₂", "precursor": "Ru(tmm)(CO)₃ [tricarbonyl(trimethylenemethane)ruthenium]", "co-reactant": "H₂ [hydrogen]", "series": ["Selective deposition: Ru(tmm)(CO)₃ [tricarbonyl(trimethylenemethane)ruthenium], with no inhibitor, on two surfaces. The first is each member in turn, and the second is amorphous SiO₂ with 4.1 OH per nm²", "Selective deposition: each precursor, with no inhibitor, on two surfaces. The first is Ge(100)-(2×1), with one H on each dimer atom, and the second is amorphous SiO₂ with 4.1 OH per nm²"], "method": "Plane-wave PAW DFT, on periodic slabs. Learned potentials quenched any glass and proposed the poses and paths, and r²SCAN+rVV10 refined the lowest, so it gives the structures, bond lengths and charges. The other functionals' energies are single points on those structures, with hybrids only where the slab has a gap. A lower pose or path may exist, and only a few sorts of first reaction were searched.", "known_errors": "Such calculations failed our test of whether they predict a measured selectivity. A kinetic rule, which we fixed beforehand, turned their energies into a call of growth on one surface, on the other, or with no selectivity. It was right for 22 of 50 published cases (44%), where always saying “no selectivity” is right for 25. Of the 25 selective cases it got 6 and had 3 backwards, and it called 9 of the other 25 selective. Where all the functionals agreed it was right for 19 of 38. On 24 further cases it got 11, as does that same guess. This tests the slabs, the energies and that rule together, and says nothing of any one energy's accuracy. The simpler comparisons of rates that are given here weren't tested themselves, and neither they nor the methods' agreement should be read as a forecast of whether or where a film grows. Each surface is one small, ideal patch, which is taken to stay as it is. A rate is that of the most reactive site that was found, however scarce, so a face with few such sites can seem as reactive as one with many. Steps, grain boundaries, dirt, later reactions, the precursor's decomposition in the gas and the growth of nuclei are left out, so a ratio of first steps' rates isn't a film's selectivity. This method's transition states missed our check against measurements: r²SCAN+rVV10 put 18 of 19, mostly of small molecules on silicon and metals, lower against the gas than experiments do, and was off by 0.38 eV on average (76% of their mean size, or 3.7 decades in a rate at 250 °C), and rev-vdW-DF2 by 0.30 eV (59%). A second check judged r²SCAN+rVV10's mean errors by pass marks that we fixed beforehand. Its measurements are mostly of small molecules, and its desorptions mostly of weakly bound ones, near 200 K. The 55 free-energy barriers to desorption from metals were 22% off, mostly too high, which passes, but is no better than guessing one value for all (rev-vdW-DF2 was 30% off, mostly too low, and misses). Without Au and Ag r²SCAN+rVV10's error is 32%, which would miss. The 31 on bare oxides and graphite were 18% off, which passes (rev-vdW-DF2 was 29% off, and misses). The 20 prefactors of desorption were 1.5 decades off, mostly too high, which only just passes, but is no better than guessing one value for all. The 16 free-energy barriers to a first reaction on metals were 26% off, mostly too low, which misses (rev-vdW-DF2 was 26% off, mostly too low, and misses). The 14 free-energy barriers to a layer's decomposition on metals were 51% off, mostly too high, which misses, and is no better than guessing one value for all (rev-vdW-DF2 was 50% off, and misses). The worst was four times too high, in a perfect layer that left its fragments no free site, and 3 more layers gave no value. The 10 chances that a precursor reacts at a collision were 4.2 decades off, too high in 8, which misses, and is no better than guessing one value for all (rev-vdW-DF2 was 4.0 decades off, too high in 8, and misses). About half of those references are our estimates from the dose that saturates a face, whereas the calculation is for its best site. The 12 chances that H₂ or CH₄ reacts at a collision with a metal were 1.6 decades off, too high in 12, which passes (rev-vdW-DF2 was 1.0 decades off, too high in 10, and passes). The 43 full layers' densities were 27% off, which misses. On metals the outcome was right for 42 of 43 molecules that react on heating, and 18 of 27 that leave whole, which misses. Another 5 of its slowest cases hadn't ended. No rate was checked for a precursor of Mo, Ru or Hf, on a native oxide, or for any precursor on a layer. Our H-terminated Ge(100) is taken to keep all its H, but a dimer's loss of H₂ costs only 1.3 eV on average in r²SCAN+rVV10. So a hot face has some bare dimers, whose reactions are left out, and can outweigh those that are given. The SiO₂ slab isn't in its lowest form. The values here count from the slab as it was prepared, unless they say otherwise.", "definitions": "Energies are electronic ones, in eV, with no zero-point term. A binding energy, a top and a reaction energy count from the surface and the molecule apart, and are negative where they lie lower. A reaction's top is its highest saddle, or what stands in for one, and its products may lie higher still. Its barrier is that top above the whole molecule's bound state, as it's given. No barrier was searched between that state and the gas or a path's start, so the desorption barrier is taken as the binding's size. A reaction's values are those of the site where its path was followed, and its product may lie lower at another. A table of the fastest reaction's rates takes each method's own fastest at each temperature. A star marks what is bound to the surface, and ·H a molecule or ligand that has taken up a hydrogen.", "rates": {"about": "Rates are by transition-state theory, from each named method's energies on r²SCAN+rVV10's structures, with a value for each temperature. The spread is the range of the methods' logarithms. rev-vdW-DF2 and optB88-vdW are close kin, so their agreement shows little. Gases are ideal, with their translation, rigid rotation, symmetry number and spin. Calculated vibrations are r²SCAN+rVV10's harmonic ones, of the whole molecule and of the surface's light atoms that it engages. A small imaginary one counts as real, and any under 50 cm⁻¹ is raised to that. Estimated vibrations come from a rule of ours, which turns a gas's rigid motions into soft vibrations and is fitted to calculated ones, so their prefactors are only typical ones. On 919 calculated states, most of them outside that fit, it misses the free energy's thermal part by 12% on average (about 13-fold in a rate at 280 °C), and by far more with bulky ligands, so it's shifted to match a like calculated state where there is one. Where H₂ meets a precursor's fragment, the estimate for a top or an added product is instead the median of the like calculated ones, which misses those by 7% on average. Every site is taken to cover 0.2 nm², to match the calculated one, to ignore its neighbours and to trap each molecule that strikes it while it's empty. Desorption follows from that by detailed balance. “At once” marks a constant over kT/h, about 10¹³ s⁻¹, where this theory fails and no spread is given. A reaction's rate is how fast an unreacted site is converted for good, if that were its only reaction. A product can fall back until its by-product leaves, or until a further step uses it up, which is assumed to take a second. Only the time that a site spends unreacted is counted, so a rate can exceed that step's. The rate includes the wait for a molecule, so it can't exceed the collisions, and methods that all reach that limit may still differ on the barrier. Tunnelling, other conformers and a weakly bound molecule's free gliding are left out, so the spread isn't the whole error. These are single steps on an ideal face, and not rates of growth.", "celsius": [150, 250, 350], "pressures_Pa": {"precursor": 10, "co-reactant": 100}}, "surfaces": {"H-terminated Ge": {"is": "Ge(100)-(2×1), with one H on each dimer atom", "slab's_band_edges_from_the_vacuum_eV": {"r²SCAN+rVV10": {"highest_filled": -4.93, "lowest_empty": -3.54}, "HSE06-D3(BJ)": {"highest_filled": -5.11, "lowest_empty": -3.32}}}, "SiO₂": {"is": "amorphous SiO₂ with 4.1 OH per nm²", "note": "This is one patch of 1.5 nm² of one glass, whose sites differ from each other and from other patches'. It has strained small rings, and hollows about 5 Å deep.", "its_form_here": "These are the values of another form of the surface, 0.02 eV below the prepared one in r²SCAN+rVV10, to which it relaxed once a molecule was taken off.", "slab's_band_edges_from_the_vacuum_eV": {"r²SCAN+rVV10": {"highest_filled": -7.92, "lowest_empty": -1.73}, "HSE06-D3(BJ)": {"highest_filled": -8.86, "lowest_empty": -1.55}}}}, "precursor_on_the_clean_surfaces": {"H-terminated Ge": {"cell": "1.28 nm², 80 atoms before the gas, 2×2 k-points and 540 eV", "whole_molecule": {"held_by": "no bond or hydrogen bond, going by distances", "shortest_distances_Å": {"its Ru to the face's H": 3.31}, "binding_energy_eV": {"r²SCAN+rVV10": -0.44, "rev-vdW-DF2": -0.35, "optB88-vdW": -0.52, "HSE06-D3(BJ)": -0.54, "ωB97M-V": -0.52, "spread": "0.19 eV (43%)"}, "vibrations": "calculated", "desorption": {"log10_rate_constant_per_second": {"r²SCAN+rVV10": ["at once", "at once", "at once"], "rev-vdW-DF2": ["at once", "at once", "at once"], "optB88-vdW": [11.9, 12.9, "at once"], "HSE06-D3(BJ)": [11.7, 12.7, "at once"], "ωB97M-V": [11.9, 12.9, "at once"]}}}, "fastest_reaction_by_r²SCAN+rVV10_at_250_C": {"equation": "Ge–H* + Ru(tmm)(CO)₃ → Ge–Ru(CO)₃(tmm·H)*", "doubts": ["Some of these results are doubtful; see the notes after them."], "sort": "addition of the face's Ge–H to its tmm ligand and its Ru", "lengths_at_its_top_Å": {"Ge–H, parting": 1.93, "H–C, forming": 1.28, "Ru–Ge, forming": 4.3}, "barrier_eV": {"r²SCAN+rVV10": 1.5, "rev-vdW-DF2": 1.28, "optB88-vdW": 1.3, "HSE06-D3(BJ)": 1.6, "spread": "0.32 eV (21%)"}, "top_eV": {"r²SCAN+rVV10": 1.06, "rev-vdW-DF2": 0.93, "optB88-vdW": 0.78, "HSE06-D3(BJ)": 1.06, "spread": "0.28 eV (26%)"}, "reaction_energy_eV": {"r²SCAN+rVV10": -1.67, "rev-vdW-DF2": -1.52, "optB88-vdW": -1.74, "HSE06-D3(BJ)": -1.88, "spread": "0.36 eV (22%)"}, "vibrations": "calculated", "log10_prefactor_per_second_at_250_C": 13.8, "notes_on_the_results": {"doubts": ["Its reaction energy is that of a lower form of the product, to which no way was calculated."]}}, "log10_rate_of_the_fastest_reaction_per_site_per_second": {"r²SCAN+rVV10": [-12.3, -9.8, -8.1], "rev-vdW-DF2": [-10.7, -8.5, -7.0], "optB88-vdW": [-7.1, -5.8], "HSE06-D3(BJ)": [-12.2, -9.7, -8.0]}, "other_reactions": [{"equation": "Ru(tmm)(CO)₃ → Ru(tmm)(CO)₂* + CO", "r²SCAN+rVV10": {"top_eV": 1.22, "reaction_energy_with_the_by_product_in_the_gas_eV": 0.54}}]}, "SiO₂": {"cell": "1.45 nm², 101 atoms before the gas, 1×1 k-points and 540 eV", "whole_molecule": {"held_by": "1 hydrogen bond between its O and the face's H", "shortest_distances_Å": {"its O to the face's H": 2.04}, "bader_charge_of_the_bound_molecule_e": 0.04, "binding_energy_eV": {"rev-vdW-DF2": -0.73, "optB88-vdW": -1.06, "HSE06-D3(BJ)": -0.93, "ωB97M-V": -0.89}, "vibrations": "calculated", "desorption": {"log10_prefactor_per_second_at_250_C": 17.6, "log10_rate_constant_per_second": {"r²SCAN+rVV10": [8.8, 10.5, 11.6], "rev-vdW-DF2": [10.3, 11.7, 12.7], "optB88-vdW": [6.3, 8.5, 9.9], "HSE06-D3(BJ)": [7.9, 9.8, 11.0], "ωB97M-V": [8.4, 10.2, 11.4], "spread": [4.0, 3.2, 2.8]}}}, "fastest_reaction_by_r²SCAN+rVV10_at_250_C": {"equation": "O–H* + Ru(tmm)(CO)₃ → O–Ru(CO)₃(tmm·H)*", "doubts": ["Some of these results are doubtful; see the notes after them."], "sort": "addition of the face's O–H to its tmm ligand and its Ru", "lengths_at_its_top_Å": {"O–H, parting": 1.51, "H–C, forming": 1.3, "Ru–O, forming": 3.41}, "bader_charge_of_the_gas's_atoms_at_its_end_e": 0.73, "barrier_eV": {"r²SCAN+rVV10": 1.03, "rev-vdW-DF2": 0.96, "optB88-vdW": 0.96, "HSE06-D3(BJ)": 1.05, "ωB97M-V": 1.02, "spread": "0.09 eV (9%)"}, "top_eV": {"r²SCAN+rVV10": 0.17, "rev-vdW-DF2": 0.24, "optB88-vdW": -0.1, "HSE06-D3(BJ)": 0.12, "ωB97M-V": 0.13, "spread": "0.34 eV (200%)"}, "reaction_energy_eV": {"r²SCAN+rVV10": -1.23, "rev-vdW-DF2": -1.05, "optB88-vdW": -1.39, "HSE06-D3(BJ)": -1.19, "ωB97M-V": -1.33, "spread": "0.34 eV (28%)"}, "vibrations": "calculated", "log10_prefactor_per_second_at_250_C": 12.0, "notes_on_the_results": {"doubts": ["By r²SCAN+rVV10 at 250 °C its product mostly falls back, so its rate rests on the assumed further step, and would be higher if that is quicker.", "Its reaction energy is that of a lower form of the product, to which no way was calculated."]}}, "log10_rate_of_the_fastest_reaction_per_site_per_second": {"r²SCAN+rVV10": [-3.4, -3.8, -5.5], "rev-vdW-DF2": [-4.3, -5.5, -6.9], "optB88-vdW": [-0.3, -2.2, -4.2], "HSE06-D3(BJ)": [-2.8, -4.1, -5.8], "ωB97M-V": [-3.0, -3.0]}, "other_reactions": [{"equation": "Ru(tmm)(CO)₃ → Ru(tmm)(CO)₂* + CO", "doubts": ["Some of these results are doubtful; see the notes after them."], "r²SCAN+rVV10": {"top_eV": 1.03, "reaction_energy_with_the_by_product_in_the_gas_eV": 0.93}, "notes_on_the_results": {"doubts": ["Its saddle is very loose, or another motion's."]}}]}}, "comparison": {"about": "These are calculated steps on ideal slabs, and no forecast of whether or where a film grows, even where the methods agree. A rule that we built on such steps called 22 of 50 published cases of selective deposition rightly (44%), where always saying “no selectivity” gets 25. What follows comes from the same states as the rates above. The precursor's uptake is how often an empty site gains it for at least a second. Where the bound molecule stays that long, every collision is assumed to count, less any that a calculated saddle before that state turns back. Otherwise it's the collisions times the chance of its likeliest reaction that leaves its central atom there. It has a range where a product can fall back or carry that atom off, or where the whole molecule, if it ignored its neighbours, would fill most sites but leaves within a second, as the further step that uses that state up takes a second or no time. Where r²SCAN+rVV10 has a by-product leave within that second, its calculated exit is the further step, and gives no range.", "log10_of_the_precursor's_uptake_on_H-terminated Ge_over_that_on_SiO₂": {"r²SCAN+rVV10": [-6.0, "-5.2 to -2.6"], "rev-vdW-DF2": [-6.5, "-4.8 to -3.1", "-3.6 to -0.1"], "optB88-vdW": [-8.6, "-6.6 to -4.9", "-5.1 to -1.6"], "HSE06-D3(BJ)": [-9.4, "-7.1 to -5.6", "-5.6 to -2.3"]}, "at_250_C": "By r²SCAN+rVV10, on H-terminated Ge the precursor is taken up by reacting (Ge–H* + Ru(tmm)(CO)₃ → Ge–Ru(CO)₃(tmm·H)*), at about 10^-10 s⁻¹. On H-terminated Ge every H is taken to stay, but some may leave as H₂ at this temperature, and the uptake at the freed atoms, which is left out, could be far faster and so overturn any lead of the other face's. On SiO₂ the precursor is taken up by reacting (O–H* + Ru(tmm)(CO)₃ → O–Ru(CO)₃(tmm·H)*), at about 10^-4 s⁻¹. Its calculated uptake is at least tenfold faster on SiO₂ by all 4 methods."}, "run_times": {"about": "Measured hours of all the calculations that this pair draws on, most of which other records share. A card is a GPU.", "programs": ["dft", "dft", "PET-MAD-S 1.6.0", "dft-python", "simple-dftd3 1.7"], "r²SCAN+rVV10": {"core_hours": 675.72, "card_hours": 0.11}, "rev-vdW-DF2": {"core_hours": 13.6}, "optB88-vdW": {"core_hours": 13.0}, "HSE06-D3(BJ)": {"core_hours": 76.49, "card_hours": 0.09}, "ωB97M-V": {"core_hours": 227.0, "card_hours": 0.23}, "searches, and other runs": {"core_hours": 183.06, "card_hours": 0.21}}}